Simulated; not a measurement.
{"formula": "ErCrO3", "space_group": "Pnma", "property": "refractive index and optical absorption", "method": {"name": "r²SCAN+U by independent particles, moved to HSE06's gap, without excitons, local fields, phonons or spin–orbit coupling", "program": "our DFT code", "known_error": "We have no test on magnets or with 4f electrons held in the core, and in our tests on 54 other crystals with direct gaps over 1.2 eV, it missed the refractive index measured below the gap by 3% on average."}, "notes": ["In a magnet one shift for all transitions is crude, and those within an ion's own shell, which colour many such crystals, are missing. The 4f electrons of Er are held in the core, so every transition from or to them is missing, and the real crystal can absorb light below these onsets.", "The onsets share the error of HSE06's gap. In our tests on 44 magnetic insulators of 3d metals, HSE06 missed the measured gap, mostly an edge of absorption, by 0.7 eV on average, and was usually too wide.", "The remaining notes are on the crystal's structure and ground state.", "Er is calculated as trivalent, with its 4f electrons held in the core, so their moment and levels are left out. Its PAW file is pslibrary's, regenerated with an added f projector that was set by agreement with VASP.", "In our tests on oxides, the gap in r²SCAN with a U missed measured ones by 0.5 eV on average, and was about as often too wide as too narrow.", "r²SCAN+U can choose the wrong magnetic order, or give one to a crystal that really has none."], "caution": "The crystal's structure or ground state is in some doubt; see the notes after the results.", "values": {"refractive_index_at_long_wavelengths": 2.09, "electronic_permittivity": 4.37, "refractive_index_at_589_nm": 2.13, "refractive_index_at_589_nm_by_polarisation": {"along a": 2.15, "along b": 2.11, "along c": 2.13}, "birefringence_at_long_wavelengths": 0.038, "birefringence_at_589_nm": 0.041, "abbe_number": 38, "onset_of_direct_absorption_at_1_per_μm_eV": 4.67, "onset_above_band_gap_eV": 0.23, "onset_of_direct_absorption_at_10_per_μm_eV": 5.28, "direct_absorption_at_589_nm_per_μm": 0, "efficiency_of_an_ideal_solar_cell_0.5_μm_thick_by_direct_absorption_percent": 0.0}, "structure": {"cell": {"a": 5.515, "b": 7.496, "c": 5.191}, "sites": [["Er", "4c", 0.0709, 0.25, 0.4799], ["Cr", "4a", 0, 0, 0], ["O", "4c", 0.4602, 0.25, 0.6134], ["O", "8d", 0.1964, 0.5574, 0.6908]], "relaxed_in": "r²SCAN+U (U = 1 eV on Cr)", "starting_structure": "a measured one from the Crystallography Open Database"}, "measured": ["The measured optical gap is 3.28 eV, from a Tauc plot for a direct gap, at an unstated temperature, by diffuse reflectance, on a powder, taken here to be of the form with space group Pnma (Shi et al., Physical Review B, 2022). The calculation holds the 4f electrons of Er in the core, and so leaves out their levels, which may set a measured gap.", "A measured optical gap includes the effect of vibrations, which usually narrow it, by as much as 1 eV in the widest gaps. The exciton's binding lowers it too, and only some calculations include that. It can lie above a calculated one where the gap is indirect or forbidden, or where it is read from a Tauc plot, which depends on the kind of transition that is assumed."], "ground_state": {"method": "r²SCAN+U", "program": "our DFT code", "energy_above_hull_meV_per_atom": 0, "magnetic_order_without_4f_moments": "antiferromagnetic"}, "notes_on_the_results": {"notes": ["Every transition is moved up by 1.45 eV, which makes the least direct gap 4.51 eV, as in HSE06. The band gap in HSE06 is 4.44 eV, and without phonons nothing is absorbed between the two.", "The transition across r²SCAN+U's least direct gap, at Γ, is forbidden or nearly so: its Kane energy 2|p|²/m is under 0.01 eV. The first transition at that point whose mean Kane energy is 1 eV or more lies 1.21 eV higher.", "Some polarisation reaches 1 per μm at 4.64 eV, and at 4.76 eV all of them do, a spread of 0.12 eV. By axis, it is first reached at 4.67 eV along a, 4.64 eV along b and 4.76 eV along c.", "Up to 12 eV, the mean ε₂, smoothed, has peaks of 0.94 at 5.3 eV, 5.4 at 7.8 eV, 5.4 at 8.9 eV and 5.6 at 10.8 eV.", "The remaining notes are on the crystal's structure and ground state.", "Learned potentials relaxed some other structures of this formula and put them higher, and DFT didn't calculate them, so one may still be lower."]}, "run_times": {"this_property": ["Our DFT code, HSE06 single point with band energies (20 atoms, 24 k-points, bands at 6 k-points, spin-polarised): 3.0 min on 16 vCPUs (AMD EPYC).", "Our DFT code, r²SCAN+U single point with independent-particle optics, 2 runs (20 atoms, 200 k-points, spin-polarised): 53 s (1 k-point for the optics, 70 empty bands) and 17 min (91 empty bands) on 16 vCPUs (AMD EPYC).", "Together these used 5.6 vCPU-hours."]}}